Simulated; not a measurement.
{"formula": "LaAlO3", "space_group": "R-3c", "property": "relaxed structure and ground state", "method": {"name": "r²SCAN", "program": "VASP 6.6.1", "in_general": "The crystal is relaxed with density functional theory in VASP, a plane-wave PAW code, using r²SCAN, a meta-GGA functional, with spin. DFT starts from a learned potential's guess (PET-MAD or PET-OMat) where that lies near the starting structure, and from the starting structure too where the guess goes far. A few collinear magnetic orders are tried wherever a moment survives, and the relaxation keeps the starting symmetry unless such an order lowers it. All this is at 0 K, for perfectly ordered crystals, without zero-point energy, spin–orbit coupling, a Hubbard U or long-range dispersion forces. VASP gives the energies, forces and stresses, and our own optimiser moves the atoms and the cell, with the stress corrected for the finite cutoff."}, "structure": {"cell": {"a": 5.366, "c": 13.105}, "sites": [["La", "6a", 0, 0, 0.25], ["Al", "6b", 0, 0, 0], ["O", "18e", 0.4702, 0, 0.25]], "relaxed_in": "r²SCAN", "starting_structure": "a measured one from the Crystallography Open Database", "before_relaxation": {"space_group": "R-3c", "cell": {"a": 5.36, "c": 13.086}, "sites": [["La", "6a", 0, 0, 0.25], ["Al", "6b", 0, 0, 0], ["O", "18e", 0.4719, 0, 0.25]]}}, "values": {"volume_Å3_per_atom": 10.89, "density_g_per_cm3": 6.52, "formation_energy_eV_per_atom": -3.633, "cohesive_energy_eV_per_atom": 6.82, "band_gap_eV": 4.39, "least_direct_gap_eV": 4.45, "magnetic_order": "none"}, "measured": ["Measured at an unlisted temperature: a = 5.360 Å and c = 13.086 Å (Journal of Physics: Condensed Matter 12, 349, 2000; COD 1521190). The relaxed volume is 0.4% larger. In the measured cell, the relaxed fractional coordinates put every atom within 0.01 Å of its measured place."], "notes_on_the_results": {"notes": ["Relaxed LaAlO₃: space group R-3c, 10 atoms in the primitive cell, 10.89 Å³ per atom, 6.52 g/cm³", "Neighbours: La has 12 O (3 at 2.52, 6 at 2.68 and 3 at 2.84 Å) [LaO₁₂ cuboctahedron]. Al has 6 O at 1.90 Å [AlO₆ octahedron]. O has 2 Al at 1.90 Å (170° apart) and 4 La (1 at 2.52, 2 at 2.68 and 1 at 2.84 Å). The shortest La–Al distance is 3.28 Å, La–La 3.79 Å and Al–Al 3.79 Å.", "Formation energy: −3.633 eV per atom, from double hcp La (space group P6_3/mmc), fcc Al (space group Fm-3m) and O₂ molecules.", "Magnetism: no moments survive from a start with parallel spins.", "Band gap (r²SCAN): 4.39 eV, indirect, from the zone-boundary point k = (0, 0.5, 1) to Γ. The least direct gap is 4.45 eV, at Γ. Here k is in the reciprocal axes of the conventional cell."]}, "run_times": {"this_calculation": ["VASP, r²SCAN single point, 2 runs (10 atoms): 2.1 min (50 k-points, spin-polarised, light settings) and 3.6 min (6×6×6 k-mesh) on 4 vCPUs.", "The learned potential PET-OMat, finite-difference Hessian to precondition DFT's relaxation (10 atoms): 11 s on 4 vCPUs (AMD EPYC).", "VASP, r²SCAN relaxation (10 atoms, 50 k-points, 6 steps): 9.2 min on 4 vCPUs (Intel Xeon).", "VASP, r²SCAN single point with band energies (10 atoms, 108 k-points, bands at 73 k-points): 6.5 min on 4 vCPUs (AMD EPYC).", "Together these used 86 vCPU-minutes."]}}